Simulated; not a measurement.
{"formula": "ScNiRhSi2", "space_group": "I-4m2", "property": "band gap", "method": {"name": "HSE06, without phonons or spin–orbit coupling", "program": "dft", "known_error": "In our tests HSE06 closed several narrow gaps, of up to 0.3 eV, and an optical one of 0.75 eV. A zero can also be false where the real crystal has a lower symmetry."}, "values": {"band_gap_eV": 0.0}, "structure": {"cell": {"a": 3.839, "c": 9.861}, "sites": [["Sc", "2a", 0, 0, 0], ["Ni", "2c", 0, 0.5, 0.25], ["Rh", "2d", 0, 0.5, 0.75], ["Si", "4e", 0, 0, 0.3829]], "relaxed_in": "r²SCAN", "starting_structure": "a calculated one from the Open Quantum Materials Database"}, "ground_state": {"method": "r²SCAN", "program": "dft", "energy_above_hull_meV_per_atom": 29, "band_gap_eV": 0.0, "magnetic_order": "none"}, "run_times": {"this_property": ["HSE06 single point with band energies (5 atoms, 243 k-points, bands at 6 k-points): 14 s on 16 vCPUs (AMD EPYC)."]}}